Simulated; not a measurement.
{"formula": "Mg3HgS4", "space_group": "P-43m", "property": "point defect", "of": {"defect": "Hg on Mg's site"}, "method": {"name": "DD-RSH-CAM supercell at one k-point, with the atoms held where r²SCAN left them after a search in PBEsol, and corrected for its size", "program": "VASP 6.6.1, with our DFT code for the band gap and the permittivities, and pydefect 0.10.1 for the correction"}, "notes": ["VASP then ran DD-RSH-CAM on six of the defect's structures and on the perfect cell, with the atoms held. Those are the states that were stable in r²SCAN or might become so, and the hybrid hasn't tested any other charge. The valence-band top is the perfect cell's highest level, moved by r²SCAN's step from its k-point to the true top, and the gap of 3.8 eV is DD-RSH-CAM's by our DFT code. These values leave out spin–orbit coupling, which narrows the ground state's gap by 0.02 eV. DD-RSH-CAM's share of exact exchange falls from 100% at short range to 22% at long range, which is the inverse of the crystal's electronic permittivity, and is half way between at 0.4 Å.", "An electron that might trap itself beside it wasn't sought. This Hg has no valence electron left to give once the defect's charge is 0, so at +2 the further holes are on the host's atoms. Only the nearest neighbours are listed, so longer bonds may be left out.", "The remaining notes are on the crystal's structure and ground state.", "The gap in r²SCAN is typically 20 to 30% too narrow, by our tests."], "caution": "Some of these results are doubtful; see the notes after them.", "values": {"host_band_gap_eV": 3.81, "stable_charges": [2, 0], "transition_levels": [{"charges": "+2/0", "above_valence_band_eV": 0.91, "below_conduction_band_eV": 2.9}]}, "structure": {"cell": {"a": 5.724}, "sites": [["Mg", "3c", 0, 0.5, 0.5], ["Hg", "1a", 0, 0, 0], ["S", "4e", 0.2587, 0.2587, 0.2587]], "relaxed_in": "r²SCAN", "starting_structure": "a calculated one, made by putting other elements into a structure from the Materials Project or the Crystallography Open Database and relaxing it with the learned potential PET-OMat"}, "ground_state": {"method": "r²SCAN", "program": "our DFT code", "energy_above_hull_meV_per_atom": 34, "magnetic_order": "none"}, "notes_on_the_results": {"notes": ["Charges from +4 to −2 were calculated, in a supercell of 48 atoms whose images lie 9.9 Å apart. There, at one mean-value k-point, away from Γ, VASP relaxed 21 defect structures with PBEsol, and then, with r²SCAN, the best at each charge that the defect held. A relaxation stops, often at its first step in the second functional, once it is predicted to gain under 4 meV more in the first or 8 meV in the second, and that gain is counted. One that runs out of steps may have up to 50 meV left. The size correction (after Kumagai and Oba) uses a static permittivity of 8.5.", "As the Fermi level rises through the gap, the defect's charge goes from +2 to 0. (+2/0) lies 0.91 eV above the valence-band top and 2.90 eV below the conduction-band bottom. It takes more than one electron at once (negative U), and there the charge +1 lies 0.55 eV higher. No negative state was found to be stable in the gap.", "Counting from the valence-band top, the study from r²SCAN's energies, in HSE06's gap of 3.0 eV, has (+2/0) at 0.39 eV. That puts (+2/0) 2.59 eV below HSE06's conduction-band bottom.", "At a charge of 0, it has 4 S at 2.57 Å, where Mg had 4 S at 2.45 Å. At a charge of +2, it has 3 S at 2.38 to 2.89 Å, where Mg had 4 S at 2.45 Å (of which 1 S is now 2.96 Å away), and lies 1.0 Å off the site, and 2 S atoms have moved 0.9 Å off their sites, and two S have formed a bond of 2.13 Å.", "In the study in r²SCAN, but for the move of the valence-band top to HSE06's, the last hole at a charge of +2 is bound hardly more deeply, if at all, than one that traps itself in the perfect crystal, which gains 0.22 eV with its self-interaction avoided. So it may belong or pass to the host, and that charge may not be stable.", "Another form of this crystal is 4 meV per atom lower, so this one may be unstable to a distortion that this supercell can't hold."], "on_the_method": {"known_error": "This sort of defect wasn't checked systematically, but donors' levels deeper than 0.1 eV were 0.4 eV from measured ones on average, and anion vacancies' 0.2 eV."}}, "run_times": {"this_property": ["Our DFT code, r²SCAN DFPT permittivity and Born charges with their ground state (8 atoms, 5×5×5 k-mesh, further k-points of its own for the field's response): 29 s on 4 vCPUs (AMD EPYC).", "Our DFT code, RPA@r²SCAN dielectric matrix at one q-point with its ground state (8 atoms, 4 k-points, 782 empty bands, 150 eV screening cutoff): 13 s on 16 vCPUs (AMD EPYC).", "Our DFT code, DD-RSH-CAM single point (8 atoms, 54 k-points): 19 s on 16 vCPUs (AMD EPYC).", "Our DFT code, DD-RSH-CAM's screened stand-in single point with band energies (8 atoms, 54 k-points, bands at 2 k-points): 31 s on 16 vCPUs (AMD EPYC).", "Our DFT code, r²SCAN single point (8 atoms, 54 k-points): 3 s on 4 vCPUs (AMD EPYC 9R45).", "Our DFT code, HSE06 single point with band energies (8 atoms, 54 k-points, bands at 2 k-points): 20 s on 16 vCPUs (AMD EPYC).", "Our DFT code, r²SCAN single point with band energies (8 atoms, 5×5×5 k-mesh, bands at 4 k-points): 5 s on 4 vCPUs (Intel Xeon 6975P-C).", "Our DFT code, r²SCAN DFPT Γ-point phonons, permittivity and Born charges with their ground state (8 atoms, 5×5×5 k-mesh, further k-points of its own for the field's response): 23 s on 16 vCPUs (AMD EPYC).", "pydefect, finite-size charge corrections, 32 runs: 2 to 3 s each on 4 vCPUs, summing to 71 s.", "Its runs, timed or not, include those on the perfect crystal, and the semilocal search for the defect's structures."]}}